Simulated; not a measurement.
{"formula": "ZnSc2S4", "space_group": "Fd-3m", "property": "relaxed structure and ground state", "method": {"name": "r²SCAN+D3", "program": "dft", "in_general": "The crystal is relaxed with density functional theory in a plane-wave PAW code, using r²SCAN+D3, with spin. That is r²SCAN, a meta-GGA functional, with the D3(BJ) correction for dispersion forces. DFT starts from a learned potential's guess (PET-MAD or PET-OMat) where that lies near the starting structure, and from the starting structure too where the guess goes far. A few collinear magnetic orders are tried wherever a moment survives, and the relaxation keeps the starting symmetry unless such an order lowers it. All this is at 0 K, for perfectly ordered crystals, without zero-point energy, spin–orbit coupling or a Hubbard U. D3 adds an attraction between pairs of atoms, whose strength goes by their elements and their numbers of neighbours. It is used with Becke–Johnson damping and without its three-body term. D4 has one, but its pair terms differ too, since they depend on charges and have other fitted numbers. In the binding between layers, chains or molecules, that difference outweighed the triples in about half of 38 crystals that we compared. For some elements the pairs' strength can change abruptly with the number of neighbours, which put steps of up to 75 meV per atom in the energies of their measured crystals as we scaled the cells. Such steps turned up with Cr, Mn, Fe, Co, Ni, Ge, Mo, Tc, Ru, Pd, In, Sn, W, Re, Tl and Pb, though seldom with some of them."}, "values": {"volume_Å3_per_atom": 20.31, "density_g_per_cm3": 3.31, "formation_energy_eV_per_atom": -1.865, "band_gap_eV": 0.9, "least_direct_gap_eV": 0.9, "magnetic_order": "none"}, "structure": {"origin_choice": 2, "cell": {"a": 10.438}, "sites": [["Zn", "8a", 0.125, 0.125, 0.125], ["Sc", "16d", 0.5, 0.5, 0.5], ["S", "32e", 0.2543, 0.2543, 0.2543]], "relaxed_in": "r²SCAN+D3", "starting_structure": "a calculated one from the Materials Project", "before_relaxation": {"space_group": "Fd-3m", "origin_choice": 2, "cell": {"a": 10.5}, "sites": [["Zn", "8a", 0.125, 0.125, 0.125], ["Sc", "16d", 0.5, 0.5, 0.5], ["S", "32e", 0.2544, 0.2544, 0.2544]]}}, "notes_on_the_results": {"notes": ["Relaxed ZnSc₂S₄: space group Fd-3m, 14 atoms in the primitive cell, 20.31 Å³ per atom, 3.31 g/cm³", "Neighbours: Zn has 4 S at 2.34 Å [ZnS₄ tetrahedron]. Sc has 6 S at 2.57 Å [ScS₆ octahedron]. S has 1 Zn at 2.34 Å and 3 Sc at 2.57 Å. The shortest Sc–Sc distance is 3.69 Å.", "Formation energy: −1.865 eV per atom, from hcp Zn (space group P6_3/mmc), hcp Sc (space group P6_3/mmc, ferromagnetic in r²SCAN+D3, unlike the real metal; the moments lower it by about 40 meV per atom) and orthorhombic S₈ (space group Fddd).", "Magnetism: no moments survive from a start with parallel spins.", "Band gap (r²SCAN+D3): 0.90 eV, direct, at Γ."]}, "run_times": {"this_calculation": ["r²SCAN+D3 single point, 3 runs (14 atoms): from 5 s (128 k-points) to 6 s (3×3×3 k-mesh, spin-polarised) on 4 vCPUs (AMD EPYC), summing to 16 s.", "r²SCAN+D3 relaxation (14 atoms, 4×4×4 k-mesh, 5 steps): 8 s on 4 vCPUs (AMD EPYC).", "r²SCAN+D3 single point with band energies, 2 runs (14 atoms, 5×5×5 k-mesh): 5 s (bands at 2 k-points) and 9 s (bands at 32 k-points) on 4 vCPUs (AMD EPYC).", "s-dftd3, D3 dispersion energies at several volumes (14 atoms): 1 s on 4 vCPUs (AMD EPYC).", "Together these used 2.6 vCPU-minutes."]}}